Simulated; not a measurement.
{"formula": "CdPtBr5", "space_group": "C2/c", "property": "relaxed structure and formation energy", "method": {"name": "r²SCAN+rVV10", "program": "dft"}, "notes": ["The hull is built from a list of measured and predicted phases of these elements, in the same method. Most of those were relaxed by a learned potential and then loosely by DFT, which in a few left the potential's cell as it was.", "In our tests the cohesive energies of 22 transition metals missed by 0.4 eV per atom on average, and a compound carries its elements' errors in proportion.", "A label such as Br1 counts that element's sites, in the structure's order.", "The formation energy is relative to hcp Cd, fcc Pt and solid Br₂.", "Our list of phases has no other structure of this formula, so none was compared.", "Its gap is called direct or indirect in the zone of the magnetic cell, which is twice as large as the crystal's primitive cell and folds its bands.", "The calculation leaves out spin–orbit coupling, which may narrow its gap.", "r²SCAN+rVV10 can choose the wrong magnetic order, or give one to a crystal that really has none."], "caution": "Some of these results are doubtful; see the notes after them.", "structure": {"cell": {"a": 9.832, "b": 8.581, "c": 10.003, "beta": 112.1}, "sites": [["Cd", "4e", 0, 0.0667, 0.25], ["Pt", "4c", 0.25, 0.25, 0], ["Br", "4e", 0, 0.7466, 0.25], ["Br", "8f", 0.0973, 0.3165, 0.1374], ["Br", "8f", 0.2063, 0.0298, 0.5174]], "relaxed_in": "r²SCAN+rVV10", "before_relaxation": {"source": "a calculated one from the Alexandria database", "space_group": "C2/c", "cell": {"a": 9.997, "b": 9.658, "c": 9.976, "beta": 112.9}, "sites": [["Cd", "4e", 0, 0.0475, 0.25], ["Pt", "4c", 0.25, 0.25, 0], ["Br", "4e", 0, 0.7598, 0.25], ["Br", "8f", 0.1009, 0.2784, 0.1478], ["Br", "8f", 0.2306, 0.0058, 0.5101]]}}, "values": {"formation_energy_eV_per_atom": -0.593, "energy_above_hull_meV_per_atom": 41, "cohesive_energy_eV_per_atom": 2.72, "band_gap_eV": 0.16, "gap_is_direct": false, "least_direct_gap_eV": 0.23, "density_g_per_cm3": 6.01, "volume_Å3_per_atom": 27.92, "magnetic_order": "antiferromagnetic", "kind_of_order_is_decided_in_this_method": true, "net_moment_μB_per_formula_unit": 0.0, "dimensions_of_bonding": 3, "is_polar": false, "nearest_neighbours_Å": {"Pt–Br": 2.45, "Cd–Br": 2.7}, "neighbours": {"Cd": "5 Br (2 at 2.70, 1 at 2.75 and 2 at 2.76 Å)", "Pt": "6 Br (2 at 2.45, 2 at 2.46 and 2 at 2.77 Å)", "Br1": "1 Cd at 2.75 Å and 2 Pt at 2.77 Å", "Br2": "1 Pt at 2.45 Å and 1 Cd at 2.76 Å (Pt–Br–Cd 115°)", "Br3": "1 Pt at 2.46 Å and 1 Cd at 2.70 Å (Pt–Br–Cd 97°)"}, "shortest_distances_of_other_pairs_Å": {"Cd–Pt": 3.88}, "lowest_mixture_of_other_formulas": [{"formula": "PtBr3", "space_group": "R-3", "share_of_atoms": 0.571, "formation_energy_eV_per_atom": -0.322, "structure_is_from": "the Materials Project"}, {"formula": "CdBr2", "space_group": "P6_3mc", "share_of_atoms": 0.429, "formation_energy_eV_per_atom": -1.048, "structure_is_from": "the Materials Project"}], "energy_above_that_mixture_meV_per_atom": 41}, "notes_on_the_results": {"notes": ["DFT reaches this structure both by itself and after a learned potential has taken the relaxation's first steps. No distortion of lower symmetry was looked for, except any that an order of spins or orbitals brings, so the crystal may be unstable against one.", "Through its 5 Br, Cd shares edges with 2 Pt, and corners with 2 Pt. Through its 6 Br, Pt shares edges with 2 Cd, and corners with 2 Cd and 2 Pt (Pt–Br–Pt 179°).", "Its bands and formation energy have no values with spin–orbit coupling, since the further runs for that didn't find the crystal's gap again, even without the coupling. Those runs have no gap, with the coupling or without it.", "In r²SCAN+rVV10, a gap as narrow as this crystal's is often half the real one, or less."], "on_the_method": {"known_error": "On compounds with a large volume per atom in our tests, it missed measured formation enthalpies by 0.06 eV per atom and volumes by 1.7% on average. Its competing phases and elements may have used any of our builds. Put on one zero, their energies agreed within 0.13 meV per atom in nine of ten, but about one magnetic run in fifty ended in another state."}}, "run_times": {"relaxation_and_ground_state": ["The learned potential PET-MAD, first guess at the structure, which DFT may not use (14 atoms): 9 s on 4 vCPUs (AMD EPYC).", "r²SCAN+rVV10 single point, 12 runs: from 6 s (14 atoms, 48 k-points, spin-polarised, light settings) to 58 s (28 atoms, 120 k-points, spin-polarised) on 16 vCPUs (Intel Xeon), summing to 5.1 min.", "r²SCAN+rVV10 single point, 4 runs (14 atoms): from 13 s (48 k-points, light settings) to 23 s (64 k-points, light settings) on 4 vCPUs (Intel Xeon), summing to 75 s.", "r²SCAN+rVV10 relaxation, 5 runs (14 atoms): from 8 s (45 k-points, 2 steps) to 50 s (120 k-points, spin-polarised, 6 steps) on 16 vCPUs (Intel Xeon), summing to 2.1 min.", "r²SCAN+rVV10 single point (28 atoms, 60 k-points, spin-polarised): 9.2 min on 16 vCPUs (Intel Xeon).", "r²SCAN+rVV10 single point with band energies, 8 runs (28 atoms, spin-polarised): from 29 s (3×3×3 k-mesh, bands at 15 k-points) to 2.8 min (120 k-points, bands at 37 k-points) on 16 vCPUs (Intel Xeon), summing to 12 min.", "r²SCAN+rVV10+SOC single point with band energies (28 atoms, 3×3×3 k-mesh, bands at 15 k-points): 1.7 min on 16 vCPUs (Intel Xeon).", "Together these used 8.2 vCPU-hours."]}}